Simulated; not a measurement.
{"formula": "LaBi2F11", "space_group": "Ibam", "property": "relaxed structure and formation energy", "method": {"name": "r²SCAN", "program": "dft", "known_error": "On oxides and halides in our tests, it missed measured formation enthalpies by 0.07 eV per atom and volumes by 1% on average. Its competing phases and elements may have used any of our builds. Put on one zero, their energies agreed within 0.13 meV per atom in nine of ten, but about one magnetic run in fifty ended in another state."}, "notes": ["A learned potential took the relaxation's first steps, and DFT finished it. No distortion of lower symmetry was looked for, except any that an order of spins or orbitals brings, so the crystal may be unstable against one.", "The values with spin–orbit coupling rest on a further run, with no atom moved. All the others leave it out. In our tests on four compounds of Pb, formation energies lay 0.12 eV per atom below measured enthalpies on average without the coupling, and 0.03 below with it.", "The hull is built from a list of measured and predicted phases of these elements, in the same method. Most of those were relaxed by a learned potential and then loosely by DFT, which in a few left the potential's cell as it was.", "Without spin–orbit coupling, which lowers free atoms of Tl, Pb, Bi and Po, the cohesive energy is too high.", "A label such as F1 counts that element's sites, in the structure's order.", "The formation energy is relative to double hcp La, rhombohedral Bi and F₂ molecules.", "Our list of phases has no other structure of this formula, so none was compared."], "caution": "Some of these results are doubtful; see the notes after them.", "structure": {"cell": {"a": 8.195, "b": 10.43, "c": 11.291}, "sites": [["La", "4a", 0, 0, 0.25], ["Bi", "8j", 0.1394, 0.3198, 0], ["F", "4d", 0.5, 0, 0], ["F", "8j", 0.1353, 0.7193, 0], ["F", "16k", 0.0999, 0.1839, 0.139], ["F", "16k", 0.2273, 0.0729, 0.369]], "relaxed_in": "r²SCAN", "before_relaxation": {"source": "a calculated one from the Alexandria database", "space_group": "Ibam", "cell": {"a": 8.286, "b": 10.526, "c": 11.392}, "sites": [["La", "4a", 0, 0, 0.25], ["Bi", "8j", 0.1407, 0.3195, 0], ["F", "4d", 0.5, 0, 0], ["F", "8j", 0.1339, 0.7169, 0], ["F", "16k", 0.099, 0.1827, 0.1395], ["F", "16k", 0.2269, 0.0726, 0.3675]]}}, "values": {"formation_energy_eV_per_atom": -2.815, "energy_above_hull_meV_per_atom": 51, "cohesive_energy_eV_per_atom": 4.11, "band_gap_eV": 0.0, "states_at_fermi_level_per_eV_per_atom": 0.08, "unenhanced_sommerfeld_coefficient_mJ_per_K2_per_mol_of_atoms": 0.19, "density_g_per_cm3": 5.27, "volume_Å3_per_atom": 17.23, "magnetic_order": "none", "formation_energy_with_spin_orbit_eV_per_atom": -2.732, "band_gap_with_spin_orbit_eV": 0.0, "states_at_fermi_level_with_spin_orbit_per_eV_per_atom": 0.08, "dimensions_of_bonding": 3, "is_polar": false, "nearest_neighbours_Å": {"Bi–F": 2.12, "La–F": 2.42}, "neighbours": {"La": "8 F (4 at 2.42 and 4 at 2.43 Å) [LaF₈ square antiprism]", "Bi": "7 F at 2.12 to 2.29 Å", "F1": "2 Bi at 2.20 Å (180° apart)", "F2": "2 Bi at 2.12 and 2.29 Å (161° apart)", "F3": "1 Bi at 2.14 Å and 1 La at 2.43 Å", "F4": "1 Bi at 2.15 Å and 1 La at 2.42 Å"}, "lowest_mixture_of_other_formulas": [{"formula": "BiF5", "space_group": "I4/m", "share_of_atoms": 0.429, "formation_energy_eV_per_atom": -1.941, "structure_is_from": "the Materials Project"}, {"formula": "BiF3", "space_group": "Pnma", "share_of_atoms": 0.286, "formation_energy_eV_per_atom": -2.612, "structure_is_from": "the Materials Project"}, {"formula": "LaF3", "space_group": "P-3c1", "share_of_atoms": 0.286, "formation_energy_eV_per_atom": -4.508, "structure_is_from": "the Materials Project"}], "energy_above_that_mixture_meV_per_atom": 51}, "notes_on_the_results": {"notes": ["The states at the Fermi level are averaged over about 0.1 eV. Its bands overlap so little that this average may be what gives it most of them, so they and the Sommerfeld coefficient are only rough.", "Through its 8 F, La shares corners with 8 Bi. Through its 7 F, Bi shares corners with 4 La and 3 Bi.", "No lower state came from starting with parallel spins.", "It has no gap, as the valence and conduction bands overlap, by at least 0.14 eV.", "With spin–orbit coupling it has no gap, as the valence and conduction bands overlap by at least 0.12 eV. Without it there is none, as they overlap by at least 0.14 eV. The two overlaps come from different k-points, so a change in them needn't all be the coupling's.", "Its bands, in r²SCAN, touch or overlap only slightly, and that functional can close a real gap."]}, "run_times": {"relaxation_and_ground_state": ["The learned potential PET-MAD, first guess at the structure, which DFT may not use (28 atoms): 19 s on 4 vCPUs (Intel Xeon).", "r²SCAN single point, 2 runs (28 atoms): 16 s (45 k-points, light settings) and 21 s (3×3×3 k-mesh, spin-polarised) on 4 vCPUs (AMD EPYC).", "r²SCAN single point, 3 runs (28 atoms): from 10 s (45 k-points, spin-polarised, light settings) to 14 s (192 k-points) on 16 vCPUs (AMD EPYC), summing to 35 s.", "r²SCAN relaxation (28 atoms, 96 k-points, 6 steps): 22 s on 16 vCPUs (AMD EPYC).", "r²SCAN single point with band energies, 2 runs (28 atoms, 96 k-points): 13 s (bands at 11 k-points) and 25 s (bands at 107 k-points) on 16 vCPUs (AMD EPYC).", "r²SCAN single point with density of states (28 atoms, 45 k-points, 360-point k-mesh for the density of states): 19 s on 16 vCPUs (AMD EPYC).", "r²SCAN+SOC single point with density of states (28 atoms, 45 k-points, 360-point k-mesh for the density of states): 67 s on 16 vCPUs (AMD EPYC).", "r²SCAN+SOC single point with band energies (28 atoms, 45 k-points, bands at 12 k-points): 30 s on 16 vCPUs (AMD EPYC).", "Together these used 60 vCPU-minutes."]}}